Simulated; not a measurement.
{"formula": "Cu5Zn4Ga", "space_group": "P4/mmm", "property": "orbital make-up of the electronic states", "method": {"name": "r²SCAN, with Löwdin's projections of the states", "program": "our DFT code", "known_error": "In our tests on 61 crystals, our DFT code and VASP agreed within 0.05 eV on a centre and 1 point on a share nine times in ten, but another choice of orbitals often changes a share by 10 to 60% of itself, and typically moves a centre by 0.1 eV, or by 0.3 for an early metal's d and 0.7 for a metal's p."}, "notes": ["Our DFT code projects the states on free atoms' orbitals, made orthogonal by Löwdin's method, and our own script averages over energy, so counts and shares are approximate.", "A shell's centre is the mean energy of the middle 80% of its filled states, over all its element's atoms, and its marks are the means around their 10% and 90% points. Its count includes its share of the bonds, so a formally empty shell has one too.", "In our tests against measurement (in arXiv:1505.05245 and arXiv:2007.11150), r²SCAN put the d states of Zn and Cd 1.6 to 3.2 eV too high.", "Energies are from the Fermi level, and states are counted down to −12 eV, or −17 for Zn 3d, Ga 4s and Ga 4p. A shell may have gaps between its marks, so its centre is a mean and needn't be a level. Weight in a distant band can pull a mark far out, and the centre too.", "Densities of states are of both spins, and are converged to about 5%, except beside narrow peaks and in dips. Those at the Fermi level are averaged over about 0.1 eV, so beside a steep edge they take in its tail."], "caution": "Some of these results are doubtful; see the notes after them.", "structure": {"cell": {"a": 2.923, "c": 14.724}, "sites": [["Cu", "1a", 0, 0, 0], ["Cu", "2g", 0, 0, 0.1983], ["Cu", "2g", 0, 0, 0.3973], ["Zn", "2h", 0.5, 0.5, 0.0989], ["Zn", "2h", 0.5, 0.5, 0.2961], ["Ga", "1d", 0.5, 0.5, 0.5]], "relaxed_in": "r²SCAN", "starting_structure": "a calculated one from the Alexandria database"}, "values": {"filled_shells": {"Cu 3d": {"electrons_per_atom": 9.8, "centre_eV": -3.57, "lower_mark_eV": -4.8, "upper_mark_eV": -2.7}, "Zn 3d": {"electrons_per_atom": 10.0, "centre_eV": -7.78, "lower_mark_eV": -8.2, "upper_mark_eV": -7.1}, "Ga 4s": {"electrons_per_atom": 1.3, "centre_eV": -7.34, "lower_mark_eV": -11.0, "upper_mark_eV": -1.4}, "Ga 4p": {"electrons_per_atom": 2.8, "centre_eV": -4.59, "lower_mark_eV": -9.1, "upper_mark_eV": -1.0}}, "states_at_the_fermi_level_per_eV_per_atom": 0.22, "mean_states_per_eV_per_atom_in_ranges_from_the_fermi_level": {"−1.5 to 0 eV": 0.28, "−0.3 to 0 eV": 0.23, "0 to 0.3 eV": 0.22, "0 to 1.5 eV": 0.19}, "shares_at_the_fermi_level_percent": {"Cu 3d": 15, "Ga 4p": 11, "Ga 4s": 6, "Zn 3d": 1, "the rest": 68}, "states_at_the_fermi_level_per_eV_per_atom_of_its_element": {"Cu 3d": 0.065, "Zn 3d": 0.006, "Ga 4s": 0.13, "Ga 4p": 0.23}}, "ground_state": {"method": "r²SCAN", "program": "our DFT code", "energy_above_hull_meV_per_atom": 27, "magnetic_order": "none"}, "notes_on_the_results": {"notes": ["Within 1.5 eV of the Fermi level the density of states, per eV and atom and averaged over about 0.1 eV, is highest (0.36) at the lower end of that range. Within 1.5 eV of the Fermi level it is lowest (0.15) at +1.30 eV.", "The rest of the states lies in shells that aren't named, such as most elements' outer s, or in no orbital, as between the atoms. At the Fermi level it is so large that the named shells are a poor description. Most metals' empty p shells aren't projected on, so their neighbours' counts and shares take in part of that weight."]}, "run_times": {"this_property": ["Our DFT code, r²SCAN single point with density of states (10 atoms, 432 k-points, 2,420-point k-mesh for the density of states): 21 s on 16 vCPUs (AMD EPYC)."]}}